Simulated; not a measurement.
{"formula": "CoVBr6", "space_group": "C2/m", "property": "orbital make-up of the electronic states", "method": {"name": "r²SCAN+U+rVV10 (U = 2.3 eV on Co and 1 eV on V), with Löwdin's projections of the states", "program": "our DFT code", "known_error": "In our tests on eleven compounds of Cr to Ni, VASP's U, which acts on other orbitals than our DFT code's, gave the d states 1 to 9 points more of the valence edge, in one made the lowest empty state another band's, and moved the d states' centre up by up to 0.4 eV and the anion's p down by up to 0.6 in the five where those were compared, while another choice of orbitals often changes a share by 10 to 60% of itself."}, "notes": ["Our DFT code projects the states on free atoms' orbitals, made orthogonal by Löwdin's method, and our own script averages over energy, so counts and shares are approximate.", "A shell's centre is the mean energy of the middle 80% of its filled states, over all its element's atoms, and its marks are the means around their 10% and 90% points. Its count includes its share of the bonds, so a formally empty shell has one too.", "Energies are from the valence-band top, and states are counted down to −12 eV, or −17 for V 3d and Br 4p. A shell may have gaps between its marks, so its centre is a mean and needn't be a level. Weight in a distant band can pull a mark far out, and the centre too.", "The U lowers the filled states of the shell that it acts on and raises the empty ones, so these figures depend on its size.", "The shares of the highest filled and the lowest empty state are means over any states that are degenerate with them. Those within 0.3 eV can differ, since a flatter band nearby can outweigh that state.", "The rest of the states lies in shells that aren't named, such as most elements' outer s, or in no orbital, as between the atoms. Most metals' empty p shells aren't projected on, so their neighbours' counts and shares take in part of that weight.", "These states are calculated without spin–orbit coupling, which would split Br 4p.", "The remaining notes are on the crystal's structure and ground state.", "In our tests on five chlorides and bromides, the gap in r²SCAN with a U was up to 1.5 eV too narrow.", "r²SCAN+U+rVV10 can choose the wrong magnetic order, or give one to a crystal that really has none."], "caution": "The crystal's structure or ground state is in some doubt; see the notes after the results.", "structure": {"cell": {"a": 6.409, "b": 11.165, "c": 6.174, "beta": 89.21}, "sites": [["Co", "2a", 0, 0, 0], ["V", "2c", 0, 0, 0.5], ["Br", "4i", 0.3137, 0, 0.2644], ["Br", "8j", 0.1533, 0.1558, 0.7402]], "relaxed_in": "r²SCAN+U+rVV10 (U = 2.3 eV on Co and 1 eV on V)", "starting_structure": "a calculated one from the Alexandria database"}, "values": {"filled_shells": {"Co 3d": {"electrons_per_atom": 7.3, "centre_eV": -3.45, "lower_mark_eV": -5.0, "upper_mark_eV": -1.0}, "V 3d": {"electrons_per_atom": 3.5, "centre_eV": -2.39, "lower_mark_eV": -5.0, "upper_mark_eV": -0.6}, "Br 4p": {"electrons_per_atom": 5.3, "centre_eV": -1.96, "lower_mark_eV": -3.9, "upper_mark_eV": -0.4}}, "shares_within_0.3_eV_of_the_valence_band_top_percent": {"Br 4p": 91, "Co 3d": 5, "V 3d": 4}, "shares_within_0.3_eV_of_the_conduction_band_bottom_percent": {"V 3d": 71, "Br 4p": 28, "the rest": 1}, "shares_of_the_highest_filled_state_percent": {"Br 4p": 100}, "shares_of_the_lowest_empty_state_percent": {"V 3d": 76, "Br 4p": 23, "the rest": 1}}, "ground_state": {"method": "r²SCAN+U+rVV10", "program": "our DFT code", "energy_above_hull_meV_per_atom": 72, "magnetic_order": "antiferromagnetic", "kind_of_order_is_decided_in_this_method": false}, "notes_on_the_results": {"notes": ["The remaining notes are on the crystal's structure and ground state.", "The magnetic order is undecided, since a last start reached a state below the one that is given, and no other orders were tried there.", "Relaxed from the opposed order's symmetrised structure and larger moments, the crystal reaches a state with parallel spins that lies 2.1 meV per Co or V atom below the state that is given, with a gap of about 0.5 eV.", "The electrons with a U may settle in several states, and this is the lowest that a search found in this cell."]}, "run_times": {"this_property": ["Our DFT code, r²SCAN+U+rVV10 single point with density of states (16 atoms, 75 k-points, 405-point k-mesh for the density of states, spin-polarised): 58 s on 16 vCPUs (AMD EPYC)."]}}